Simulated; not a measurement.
{"material": "amorphous Si₇₀Y₁₈B₁₂ oxynitride with 57% N", "family": "silicate glasses and oxynitrides", "design": {"base": "Si", "second": "Y", "second_percent": 18, "third": "B", "third_percent": 12, "fourth": null, "fourth_percent": 0, "nitrogen": 57}, "nominal_atomic_percent": {"B": 4.92, "N": 33.64, "O": 25.37, "Si": 28.69, "Y": 7.38}, "method": "One cell of this glass, which learned potentials quenched from the melt and DFT then relaxed. One cell's values scatter about the glass's. Springs kept the hot anions from pairing. So fast a quench leaves more disorder than a real glass has, and the composition may really crystallise or unmix. VASP then calculated the cells in r²SCAN+rVV10 at one k-point, without spin. A cell counts as relaxed if no force is over 0.15 eV/Å. A learned potential proposes how the ions follow a strain or a field, and directions in which it slides are pinned. That can leave one cell's modulus a fifth too high. The moduli are Voigt's averages, an upper bound. Neighbours are counted within 1.32 times the cation's usual distance to its three nearest anions, and their means are over the cations. The mean bond length averages each kind of bond's median. The formation energy is from the elements' crystals and molecules, whose runs had their own cutoff and k-meshes, with no correction. The electrons' responses are plain r²SCAN's. The spectrum is of independent electrons on a finer mesh, with the empty bands raised by HSE06's shift. Tauc's line is fitted where α is 30,000 to 200,000 per cm, and no gap is given where it ends well below the cells' lowest transitions. The index is at 633 nm, from ε∞ in a finite field, with that spectrum's dispersion.", "check_against_measurements": {"summary": "Against measurements on dense films and bulk glasses of oxides and oxynitrides, this method's mean error, and its root-mean-square error in a change, were: density 1% low and 5% (45 cases); Young's modulus 18% low and 21% (29 cases); index 1% high and 3% (34 cases); dielectric constant κ 3% low and 37% (76 cases); Tauc gap 13% low and 23% (31 cases, and 1 with no value). Over amorphous materials of all sorts, they were 1% high and 2% for 50 bond lengths, and 1% high and 13% for 53 coordination numbers. No formation energy or thermal conductivity was compared.", "properties": {"density": {"bar": "met", "least_change_taken_as_resolved": "12%"}, "Young's modulus": {"bar": "missed, with an error in a change of 21% (23% among films), against a bar of 11% and 64% for predicting no change", "least_change_taken_as_resolved": "26%"}, "refractive index": {"bar": "missed, with an error in a change of 4.1% among films, against a bar of 3.5% and 19% for predicting no change", "least_change_taken_as_resolved": "7%"}, "dielectric constant κ": {"bar": "missed, with an error in a change of 37% (45% among films), against a bar of 15% and 90% for predicting no change", "least_change_taken_as_resolved": "57%"}, "Tauc gap": {"bar": "missed, with an error in a change of 23%, against a bar of 9% and 39% for predicting no change", "least_change_taken_as_resolved": "26%"}, "mean bond length": {"bar": "missed, with an error in a change of 2.7% among films, against a bar of 2% and 22% for predicting no change", "least_change_taken_as_resolved": "4%"}, "mean coordination number": {"bar": "missed, with an error in a change of 13% (15% among films), against a bar of 10% and 69% for predicting no change", "least_change_taken_as_resolved": "17%"}}}, "caution": "Some of these results are doubtful; see the notes after them.", "atoms_in_the_cell": {"B": 5, "N": 34, "O": 25, "Si": 29, "Y": 7}, "density_g_per_cm3": 3.389, "youngs_modulus_gpa": 158.76, "mean_coordination": 4.341, "mean_bond_length_angstrom": 1.866, "formation_energy_ev_per_atom": -1.921, "bulk_modulus_gpa": 130.119, "shear_modulus_gpa": 61.219, "failures": [], "structure_from_the_learned_potential": {"cubic_cell_side_angstrom": 10.527, "positions_angstrom": {"B": [[2.11, 7.404, 1.442], [6.342, 6.217, 3.199], [9.767, 5.246, 9.169], [7.632, 3.838, 3.772], [6.355, 0.646, 5.731]], "N": [[7.145, 0.047, 4.721], [9.02, 1.068, 3.145], [3.906, 0.17, 0.248], [4.957, 6.315, 3.18], [7.643, 9.968, 2.19], [10.195, 6.144, 2.887], [9.994, 9.328, 9.601], [7.282, 6.969, 2.204], [4.927, 0.88, 5.544], [6.809, 1.322, 6.957], [6.547, 7.592, 5.365], [5.887, 4.286, 1.019], [8.866, 8.551, 4.071], [6.929, 5.145, 4.146], [3.42, 7.5, 0.766], [2.39, 4.025, 7.974], [4.222, 1.435, 8.201], [1.01, 2.06, 3.786], [2.332, 7.25, 2.849], [1.064, 7.09, 0.446], [4.139, 6.13, 6.355], [2.81, 6.84, 8.594], [8.985, 1.222, 8.538], [9.723, 8.564, 1.719], [6.829, 2.736, 3.425], [9.08, 3.757, 3.628], [2.95, 4.941, 0.253], [4.866, 4.856, 8.818], [10.413, 4.092, 9.035], [0.403, 2.971, 6.305], [5.066, 8.93, 2.215], [5.632, 1.192, 2.092], [1.259, 1.165, 9.603], [3.258, 0.065, 3.272]], "O": [[7.186, 3.375, 8.57], [5.525, 8.229, 7.7], [8.189, 9.333, 6.688], [4.109, 3.399, 2.84], [9.255, 6.378, 9.158], [1.5, 9.645, 0.809], [0.458, 0.08, 7.358], [0.033, 3.4, 1.738], [6.654, 8.842, 10.471], [2.697, 9.553, 8.83], [0.458, 10.004, 3.473], [0.885, 7.243, 5.064], [1.647, 4.807, 4.227], [8.93, 6.229, 5.556], [2.245, 0.106, 5.45], [6.996, 5.469, 7.002], [0.532, 5.585, 6.866], [4.119, 2.716, 10.52], [8.553, 4.919, 1.081], [6.378, 1.218, 9.732], [6.816, 6.384, 9.997], [5.379, 3.492, 6.592], [4.027, 8.79, 5.535], [2.942, 2.911, 5.453], [10.263, 7.962, 7.208]], "Si": [[2.472, 6.439, 10.185], [2.291, 10.437, 10.153], [4.423, 0.013, 1.957], [7.069, 5.554, 0.773], [10.354, 0.314, 8.935], [9.317, 9.857, 2.854], [4.504, 4.341, 10.439], [10.005, 2.395, 3.082], [4.745, 1.384, 9.797], [1.184, 6.338, 3.733], [0.761, 4.15, 7.524], [1.453, 3.275, 4.952], [7.424, 1.739, 8.569], [7.181, 0.909, 3.031], [7.339, 6.074, 5.534], [1.654, 0.457, 3.824], [5.029, 7.605, 6.278], [6.142, 4.375, 7.834], [7.648, 8.951, 5.192], [3.478, 5.419, 7.844], [6.696, 8.75, 1.576], [5.144, 1.883, 6.916], [10.282, 6.778, 6.175], [5.517, 2.929, 2.277], [0.221, 8.628, 0.403], [3.813, 10.305, 4.901], [9.039, 7.437, 2.765], [4.076, 7.481, 2.398], [9.611, 4.68, 2.277]], "Y": [[4.361, 4.511, 4.645], [8.111, 8.187, 8.754], [1.787, 8.54, 7.16], [4.626, 8.449, 9.61], [1.518, 3.302, 10.435], [2.155, 1.65, 7.311], [9.175, 0.873, 6.288]]}}, "structure_relaxed_by_dft": {"cubic_cell_side_angstrom": 10.507, "positions_angstrom": {"B": [[2.096, 7.406, 1.448], [6.32, 6.202, 3.191], [9.721, 5.216, 9.171], [7.629, 3.825, 3.77], [6.355, 0.651, 5.715]], "N": [[7.153, 0.064, 4.706], [9.02, 1.073, 3.052], [3.889, 0.175, 0.248], [4.94, 6.298, 3.173], [7.624, 9.938, 2.193], [10.194, 6.134, 2.889], [9.973, 9.299, 9.578], [7.266, 6.946, 2.194], [4.924, 0.867, 5.535], [6.8, 1.336, 6.942], [6.528, 7.577, 5.342], [5.886, 4.27, 1.026], [8.851, 8.529, 4.067], [6.925, 5.136, 4.13], [3.418, 7.487, 0.764], [2.369, 4.016, 7.976], [4.212, 1.445, 8.186], [1.022, 2.059, 3.777], [2.33, 7.257, 2.854], [1.062, 7.079, 0.443], [4.13, 6.114, 6.345], [2.804, 6.828, 8.572], [8.969, 1.218, 8.523], [9.702, 8.545, 1.717], [6.822, 2.726, 3.425], [9.079, 3.745, 3.625], [2.958, 4.945, 0.257], [4.856, 4.843, 8.804], [10.367, 4.064, 9.016], [0.383, 2.951, 6.292], [5.055, 8.917, 2.224], [5.632, 1.182, 2.078], [1.243, 1.16, 9.587], [3.244, 0.069, 3.252]], "O": [[7.186, 3.38, 8.556], [5.504, 8.233, 7.664], [8.15, 9.32, 6.693], [4.097, 3.369, 2.839], [9.232, 6.363, 9.188], [1.483, 9.633, 0.813], [0.44, 0.065, 7.34], [0.065, 3.416, 1.731], [6.638, 8.828, 10.446], [2.69, 9.541, 8.806], [0.442, 9.987, 3.494], [0.894, 7.24, 5.076], [1.658, 4.802, 4.232], [8.915, 6.213, 5.529], [2.245, 0.103, 5.442], [7.002, 5.479, 7.004], [0.521, 5.563, 6.852], [4.113, 2.715, 10.506], [8.539, 4.9, 1.091], [6.367, 1.219, 9.715], [6.779, 6.368, 9.983], [5.382, 3.503, 6.572], [4.009, 8.762, 5.5], [2.941, 2.896, 5.466], [10.221, 7.939, 7.214]], "Si": [[2.475, 6.442, 10.169], [2.279, 10.419, 10.136], [4.413, 0.012, 1.946], [7.056, 5.547, 0.787], [10.324, 0.305, 8.922], [9.299, 9.837, 2.843], [4.507, 4.341, 10.432], [10.007, 2.395, 3.061], [4.735, 1.384, 9.78], [1.195, 6.337, 3.738], [0.738, 4.131, 7.517], [1.453, 3.264, 4.952], [7.415, 1.744, 8.554], [7.174, 0.908, 3.01], [7.32, 6.065, 5.52], [1.648, 0.452, 3.821], [5.01, 7.584, 6.249], [6.138, 4.381, 7.826], [7.638, 8.937, 5.186], [3.464, 5.401, 7.83], [6.681, 8.728, 1.573], [5.136, 1.891, 6.896], [10.255, 6.761, 6.168], [5.514, 2.917, 2.271], [0.212, 8.601, 0.398], [3.811, 10.282, 4.877], [9.027, 7.417, 2.765], [4.061, 7.465, 2.391], [9.606, 4.676, 2.282]], "Y": [[4.34, 4.497, 4.629], [8.102, 8.169, 8.717], [1.776, 8.517, 7.144], [4.629, 8.44, 9.57], [1.545, 3.315, 10.388], [2.148, 1.62, 7.309], [9.163, 0.89, 6.267]]}}, "notes_on_the_results": {"known_limit": "Over the 6 cells of amorphous Si₇₀Y₁₈B₁₂ oxynitride with 57% N, 3 of the 30 B atoms have only two neighbours. The learned potential's fast quench often leaves such atoms, so boron's coordination here, and the properties that depend on it, needn't be a real glass's."}, "run_times": ["melt and quench on the learned potential PET-MAD-S 1.6 (with VASP's single points, to correct its pressure), 6 runs (100 atoms): 3,390 to 6,471 s each on 4 vCPUs (AMD EPYC, Intel Xeon).", "r²SCAN+rVV10 relaxation in VASP, 6 runs (100 atoms): 322 to 657 s each on 16 vCPUs (AMD EPYC).", "r²SCAN response to a field in VASP, 4 runs (100 atoms): 961 to 2,166 s each on 16 vCPUs (AMD EPYC).", "r²SCAN+rVV10 force constants in VASP, 4 runs (100 atoms): 483 to 592 s each on 16 vCPUs (AMD EPYC).", "r²SCAN+rVV10 elastic constants in VASP, 6 runs (100 atoms): 577 to 1,160 s each on 16 vCPUs (AMD EPYC, Intel Xeon).", "HSE06 levels in VASP, 4 runs (100 atoms): 146 to 222 s each on 16 vCPUs (AMD EPYC).", "r²SCAN optical spectrum in VASP, 4 runs (100 atoms): 390 to 806 s each on 16 vCPUs (AMD EPYC)."]}